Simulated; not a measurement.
{"formula": "Ni2GaSe3", "space_group": "Cc", "property": "magnetic moments under pressure", "method": {"name": "r²SCAN, from cells of slightly less and more volume with the shape and atoms relaxed, at 0 K", "program": "dft", "known_error": "In our tests of r²SCAN on three strongly magnetic metals, the net moment's fall with pressure was within 12% of the measured one in two of them, but three times too small in YFe₂, and in 29 crystals whose d ln m/d ln V was 1 or more, another meta-GGA found no magnetic order in half, and typically differed by a factor of two in the rest."}, "notes": ["The remaining notes are on the crystal's structure and ground state.", "r²SCAN can give a metal moments that are too large, or that the real one lacks, and can choose the wrong order."], "caution": "Some of these results are doubtful; see the notes after them.", "values": {"log_moment_slope_with_log_volume": 1.1, "hydrostatic_bulk_modulus_GPa": 63.7}, "structure": {"cell": {"a": 6.793, "b": 11.658, "c": 6.746, "beta": 110.59}, "sites": [["Ni", "4a", 0.0227, 0.084, 0.039], ["Ni", "4a", 0, 0.2399, 0.5], ["Ga", "4a", 0.0285, 0.4141, 0.0211], ["Se", "4a", 0.3953, 0.0892, 0.1315], ["Se", "4a", 0.3744, 0.2507, 0.6271], ["Se", "4a", 0.4069, 0.418, 0.165]], "relaxed_in": "r²SCAN", "starting_structure": "a calculated one from the Open Quantum Materials Database"}, "ground_state": {"method": "r²SCAN", "program": "dft", "energy_above_hull_meV_per_atom": 86, "magnetic_order": "antiferromagnetic"}, "notes_on_the_results": {"notes": ["With 2% less and more volume (steps of 0.02 in ln V), and the shape and atoms relaxed, in the same magnetic order, the pressure changes by +1.33 and −1.22 GPa, which is a bulk modulus of 63.7 GPa. Each 1% of volume changes a by 0.32%, b by 0.31% and c by 0.36%, and the angles too.", "The integral of the spin density's size, which is 0.43 μB per atom, changes by −2.31% when squeezed and by +2.09% when stretched, so d ln m/d ln V is 1.10.", "Its elastic constants didn't settle whether the structure is mechanically stable, and these results are for it with its symmetry kept.", "The remaining notes are on the crystal's structure and ground state.", "The ground state's bands, in r²SCAN, touch or overlap only slightly, and that functional can close a real gap."]}, "run_times": {"this_property": ["r²SCAN relaxation in a fixed cell, 9 runs (12 atoms, 360 k-points, spin-polarised): from 2.2 min (3 steps) to 10 min (4 steps) on 16 vCPUs, summing to 43 min."]}}